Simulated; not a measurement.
{"formula": "YbNi2Ge2", "space_group": "I4/mmm", "property": "orbital make-up of the electronic states", "method": {"name": "r²SCAN, with Löwdin's projections of the states", "program": "our DFT code", "known_error": "In our tests on 61 crystals, our DFT code and VASP agreed within 0.05 eV on a centre and 1 point on a share nine times in ten, but another choice of orbitals often changes a share by 10 to 60% of itself, and typically moves a centre by 0.1 eV, or by 0.3 for an early metal's d and 0.7 for a metal's p."}, "notes": ["Our DFT code projects the states on free atoms' orbitals, made orthogonal by Löwdin's method, and our own script averages over energy, so counts and shares are approximate.", "A shell's centre is the mean energy of the middle 80% of its filled states, over all its element's atoms, and its marks are the means around their 10% and 90% points. Its count includes its share of the bonds, so a formally empty shell has one too.", "Energies are from the Fermi level, and states are counted down to −12 eV, or −17 for Yb 5d, Ge 4s and Ge 4p. A shell may have gaps between its marks, so its centre is a mean and needn't be a level. Weight in a distant band can pull a mark far out, and the centre too.", "Densities of states are of both spins, and are converged to about 5%, except beside narrow peaks and in dips. Those at the Fermi level are averaged over about 0.1 eV, so beside a steep edge they take in its tail.", "The rest of the states lies in shells that aren't named, such as most elements' outer s, or in no orbital, as between the atoms. Most metals' empty p shells aren't projected on, so their neighbours' counts and shares take in part of that weight.", "The d shell of Yb is wide enough to take in part of the neighbours' states, so its weight in the filled states and at the Fermi level can be too high.", "These states are calculated without spin–orbit coupling, which would split Yb 4f.", "The remaining notes are on the crystal's structure and ground state.", "r²SCAN binds trivalent Yb too weakly, by about 0.6 eV for each Yb atom beyond its usual error, and divalent YbCl₂ by 0.4, in our tests against measurement. It also puts Yb's filled 4f levels too high, which narrows the gap of a compound of divalent Yb or closes it."], "caution": "The crystal's structure or ground state is in some doubt; see the notes after the results.", "structure": {"cell": {"a": 4.012, "c": 9.882}, "sites": [["Yb", "2a", 0, 0, 0], ["Ni", "4d", 0, 0.5, 0.25], ["Ge", "4e", 0, 0, 0.3709]], "relaxed_in": "r²SCAN", "starting_structure": "a calculated one from the Materials Project"}, "values": {"filled_shells": {"Yb 5d": {"electrons_per_atom": 2.0, "centre_eV": -4.26, "lower_mark_eV": -10.2, "upper_mark_eV": -0.5}, "Yb 4f": {"electrons_per_atom": 13.7, "centre_eV": -0.34, "lower_mark_eV": -0.4, "upper_mark_eV": -0.2}, "Ni 3d": {"electrons_per_atom": 8.9, "centre_eV": -2.14, "lower_mark_eV": -3.6, "upper_mark_eV": -0.8}, "Ge 4s": {"electrons_per_atom": 1.3, "centre_eV": -9.35, "lower_mark_eV": -11.0, "upper_mark_eV": -5.1}, "Ge 4p": {"electrons_per_atom": 3.0, "centre_eV": -3.56, "lower_mark_eV": -6.2, "upper_mark_eV": -1.0}}, "states_at_the_fermi_level_per_eV_per_atom": 0.87, "mean_states_per_eV_per_atom_in_ranges_from_the_fermi_level": {"−1.5 to 0 eV": 2.49, "−0.3 to 0 eV": 3.18, "0 to 0.3 eV": 0.69, "0 to 1.5 eV": 0.41}, "shares_at_the_fermi_level_percent": {"Ni 3d": 35, "Yb 4f": 30, "Ge 4p": 18, "Yb 5d": 11, "Ge 4s": 2, "the rest": 4}, "states_at_the_fermi_level_per_eV_per_atom_of_its_element": {"Yb 5d": 0.49, "Yb 4f": 1.3, "Ni 3d": 0.77, "Ge 4s": 0.038, "Ge 4p": 0.39}}, "ground_state": {"method": "r²SCAN", "program": "our DFT code", "energy_above_hull_meV_per_atom": 0, "magnetic_order": "none"}, "notes_on_the_results": {"notes": ["Within 1.5 eV of the Fermi level the density of states, per eV and atom and averaged over about 0.1 eV, is highest (12.14) at −0.35 eV. It stays above half of that from −0.42 to −0.23 eV. Within 1.5 eV of the Fermi level it is lowest (0.23) at the upper end of that range.", "The remaining notes are on the crystal's structure and ground state.", "Spin–orbit coupling takes the ground state's density of states at the Fermi level from 0.87 to 1.34 per eV per atom. So large a change may come from a sharp peak, and is then unreliable."]}, "run_times": {"this_property": ["Our DFT code, r²SCAN single point with density of states (5 atoms, 10×10×10 k-mesh, 18×18×18 k-mesh for the density of states): 46 s on 4 vCPUs (AMD EPYC)."]}}